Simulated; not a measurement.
{"property": "binding energies and charge levels of a defect pair", "host": "hafnon, HfSiO₄", "formula": "HfSiO4", "space_group": "I4_1/amd", "defect": "B on a site of Si next to N on a site of O", "symbol": "B_Si–N_O", "method": "The defects' values and the gaps are calculated by DFT, and not measured. The main ones are the hybrid HSE06's, with PBE0's and r²SCAN's beside them where those were obtained. The program is the DFT code, a plane-wave PAW code, at 420 eV, with one mean-value k-point in each supercell. In every functional the cell is held at r²SCAN's lattice, and the host's sites and the distances between them are r²SCAN's. At each charge r²SCAN relaxed many starts in the small cell (sites, bonds made or broken, spins and random moves), and the best of those in the main cell. HSE06 then relaxed the best few at the charges that might be stable, with further starts where a carrier might settle on one atom. PBE0, whose gap is wider, relaxed HSE06's lowest states again. Charged cells have Kumagai and Oba's correction (Phys. Rev. B 89, 195205), by our own code, with the static permittivity. Band edges are the perfect crystal's in the same functional, a hybrid's from a coarse mesh plus r²SCAN's change to a fine one, and they aren't shifted to the measured gap. As a check of the size, r²SCAN's lowest structures were relaxed again in the large cell. There is no spin–orbit coupling, dispersion term or vibrational energy. Each run's spin is collinear and fixed. Open shells with no net spin were tried only on dangling bonds in a covalent crystal, or where some moments had turned over by themselves. Holes on separate anions were mostly tried only with parallel spins, so their net spin is undecided.", "known_error": "Against 60 measured levels of pairs, most of them in Si and none a deep one in an oxide, this method's HSE06 missed by 0.09 eV on average and by at most 0.42, so close levels or spins may be in the wrong order, and 14 of the 60 came out metastable or at or beyond a band's edge. Against 18 measured binding energies HSE06 missed by 0.21 eV on average and by at most 0.74, nearly always binding too strongly. Other functionals' values weren't checked against measurements. Levels in wide-gap oxides and nitrides are probably less sure, since they move with the share of exact exchange. The large cell moved about 95% of r²SCAN's levels and bindings by 0.09 eV or less, though it tends to move a layered host's further. Searching 61 defects again, with three times the random moves, found a lower state in HSE06 for 5 of them, by 0.2 to 0.5 eV, and at 7 of 183 stable charges.", "definitions": "The two parts are nearest neighbours of their kinds of site, except where an atom has left its site and joins them, and an interstitial lies beside its partner or on an atom beside it. A binding energy is the separate parts' energy less the pair's, so it's positive where they attract. At a fixed charge the parts share it in the cheapest way that their counted states allow, which may leave a hole (h⁺) or an electron (e⁻) to the crystal. At a given Fermi level each has its own stable charge, and electrons come and go at that level. A neutral defect is the lowest of its neutral state and its charged ones with their carriers given to the crystal, at the band's edge or self-trapped. Each charge has the lowest sites, shape and spin that were found for it, so a level may join states on unlike sites. Levels are thermodynamic. Stable charges, structures and unlabelled values are HSE06's. A level at or just beyond an edge is of a localised state, and may lie inside the real gap, above all where HSE06's is too narrow. Another functional's values are for the same charges, from its own valence band, and may lie outside its own gap. They're left out where no such state was obtained in it, or its lowest isn't counted. A state isn't counted if a carrier has over 30% of its weight spread on the far half of the atoms, so shallow, hydrogen-like levels are missing, and such a donor or acceptor shows as charged across the gap. Nor is one in which the host breaks down at an extreme charge, by joining its anions with more holes than the parts bring or by further atoms leaving their sites, though most that have a milder charge's shape do count, as do most pairs with v_O at +2. Such states weren't searched in full. A state's energy is its cell's less the perfect cell's, with its electrons exchanged at the valence band's top and no reservoir for its atoms. Its nearest atoms are in Å from its middle. An atom's moment is the spin in its share of the cell, which can be a neighbour's dangling bond's. A small v is a vacancy.", "notes_with_values_in_HSE06_unless_they_name_another_method": ["Some of these results are doubtful; see the notes after them."], "band_gap_eV": {"HSE06": 7.24, "PBE0": 8.02, "r2SCAN": 6.0}, "binding_energies": {"at_fixed_charge": [{"reaction": "B_Si(0) + N_O(+4) → B_Si–N_O(+4)", "doubt": "Undecided, since in HSE06 it would move by -1.6 eV with the rearranged states that aren't counted.", "binding_eV": {"HSE06": 4.5, "PBE0": 4.49, "r2SCAN": 4.19, "r2SCAN_in_the_large_cell": 4.16}}, {"reaction": "B_Si(-1) + N_O(+4) → B_Si–N_O(+3)", "doubt": "Undecided, since in HSE06 it would move by -1.6 eV with the rearranged states that aren't counted.", "binding_eV": {"HSE06": 4.54, "PBE0": 4.56, "r2SCAN": 4.6, "r2SCAN_in_the_large_cell": 4.59}}, {"reaction": "B_Si(0) + N_O(+1) → B_Si–N_O(+1)", "binding_eV": {"HSE06": 2.98, "PBE0": 2.98, "r2SCAN": 2.52, "r2SCAN_in_the_large_cell": 2.52}}, {"reaction": "B_Si(-1) + N_O(0) → B_Si–N_O(-1)", "binding_eV": {"HSE06": 0.34, "PBE0": 0.34, "r2SCAN": 0.33, "r2SCAN_in_the_large_cell": 0.32}}, {"reaction": "B_Si(-1) + N_O(-1) → B_Si–N_O(-2)", "binding_eV": {"HSE06": -0.6, "PBE0": -0.6, "r2SCAN": -0.57, "r2SCAN_in_the_large_cell": -0.57}}], "by_fermi_level_in_HSE06": [{"fermi_level": "the valence band's top", "reaction": "B_Si(+1) + N_O(+5) + 2 e⁻ → B_Si–N_O(+4)", "doubt": "Undecided, since in HSE06 it would move by -2.4 eV with the rearranged states that aren't counted.", "binding_eV": {"HSE06": 2.9}}, {"fermi_level": "mid-gap", "reaction": "B_Si(-1) + N_O(-1) → B_Si–N_O(-2)", "binding_eV": {"HSE06": -0.6}}, {"fermi_level": "the conduction band's bottom", "reaction": "B_Si(-1) + N_O(-1) → B_Si–N_O(-2)", "binding_eV": {"HSE06": -0.6}}], "between_neutral_defects_in_HSE06": {"binding_eV": {"HSE06": 1.65}, "with_their_carriers_in_the_crystal": []}, "further_apart_in_r2SCAN": {"charge": -2, "about": "Some pairings beyond nearest neighbours, on the nearest pair's kinds of site, each relaxed once at its spin, with no search. A negative energy means that it's bound more strongly.", "pairings": [{"sites_apart_Å": 3.3, "energy_above_the_nearest_pair_eV": {"r2SCAN": -0.25}}, {"sites_apart_Å": 3.53, "energy_above_the_nearest_pair_eV": {"r2SCAN": -0.33}}, {"sites_apart_Å": 3.99, "energy_above_the_nearest_pair_eV": {"r2SCAN": -0.38}}, {"sites_apart_Å": 4.34, "energy_above_the_nearest_pair_eV": {"r2SCAN": -0.37}}]}}, "stable_charges_in_HSE06": [4, 3, 1, -1, -2], "charge_transition_levels": [{"transition": "(+4/+3)", "above_valence_band_eV": {"HSE06": 1.11, "PBE0": 1.48, "r2SCAN": 0.11, "r2SCAN_in_the_large_cell": 0.09}, "below_conduction_band_in_HSE06_eV": 6.13}, {"transition": "(+3/+1)", "above_valence_band_eV": {"HSE06": 1.71, "PBE0": 2.09, "r2SCAN": 0.86, "r2SCAN_in_the_large_cell": 0.86}, "below_conduction_band_in_HSE06_eV": 5.54}, {"transition": "(+1/-1)", "above_valence_band_eV": {"HSE06": 2.59, "PBE0": 2.98, "r2SCAN": 1.64, "r2SCAN_in_the_large_cell": 1.64}, "below_conduction_band_in_HSE06_eV": 4.65}, {"transition": "(-1/-2)", "above_valence_band_eV": {"HSE06": 3.54, "PBE0": 3.94, "r2SCAN": 2.7, "r2SCAN_in_the_large_cell": 2.7}, "below_conduction_band_in_HSE06_eV": 3.7}], "levels_of_metastable_charges_between": [{"transition": "(+3/+2)", "above_valence_band_eV": {"HSE06": 2.16, "r2SCAN": 1.34}, "below_conduction_band_in_HSE06_eV": 5.08}, {"transition": "(+2/+1)", "above_valence_band_eV": {"HSE06": 1.25, "r2SCAN": 0.39}, "below_conduction_band_in_HSE06_eV": 5.99}, {"transition": "(+1/0)", "above_valence_band_eV": {"HSE06": 2.72, "r2SCAN": 1.62}, "below_conduction_band_in_HSE06_eV": 4.52}, {"transition": "(0/-1)", "above_valence_band_eV": {"HSE06": 2.47, "r2SCAN": 1.65}, "below_conduction_band_in_HSE06_eV": 4.77}], "parts_alone": {"B_Si": {"stable_charges_in_HSE06": [1, 0, -1], "charge_transition_levels": [{"transition": "(+1/0)", "above_valence_band_eV": {"HSE06": 0.65, "PBE0": 1.03, "r2SCAN": -0.08, "r2SCAN_in_the_large_cell": -0.09}, "below_conduction_band_in_HSE06_eV": 6.59}, {"transition": "(0/-1)", "above_valence_band_eV": {"HSE06": 1.15, "PBE0": 1.55, "r2SCAN": 0.52, "r2SCAN_in_the_large_cell": 0.52}, "below_conduction_band_in_HSE06_eV": 6.09}]}, "N_O": {"stable_charges_in_HSE06": [5, 2, 1, 0, -1], "charge_transition_levels": [{"transition": "(+5/+2)", "above_valence_band_eV": {"HSE06": 0.94, "PBE0": 1.32}, "below_conduction_band_in_HSE06_eV": 6.3}, {"transition": "(+2/+1)", "above_valence_band_eV": {"HSE06": 1.12, "PBE0": 1.51, "r2SCAN": 0.16, "r2SCAN_in_the_large_cell": 0.14}, "below_conduction_band_in_HSE06_eV": 6.12}, {"transition": "(+1/0)", "above_valence_band_eV": {"HSE06": 1.39, "PBE0": 1.77, "r2SCAN": 0.56, "r2SCAN_in_the_large_cell": 0.55}, "below_conduction_band_in_HSE06_eV": 5.85}, {"transition": "(0/-1)", "above_valence_band_eV": {"HSE06": 2.6, "PBE0": 3.0, "r2SCAN": 1.8, "r2SCAN_in_the_large_cell": 1.8}, "below_conduction_band_in_HSE06_eV": 4.64}], "levels_of_metastable_charges_between": [{"transition": "(+5/+4)", "above_valence_band_eV": {"HSE06": 0.95, "PBE0": 1.32}, "below_conduction_band_in_HSE06_eV": 6.29}, {"transition": "(+4/+3)", "above_valence_band_eV": {"HSE06": 1.27, "PBE0": 1.65, "r2SCAN": 0.28, "r2SCAN_in_the_large_cell": 0.29}, "below_conduction_band_in_HSE06_eV": 5.97}, {"transition": "(+3/+2)", "above_valence_band_eV": {"HSE06": 0.61, "PBE0": 1.0, "r2SCAN": -0.26, "r2SCAN_in_the_large_cell": -0.26}, "below_conduction_band_in_HSE06_eV": 6.63}]}}, "states": [{"method": "HSE06", "charge": 6, "stable_for_fermi_levels_eV": null, "net_spin_μB": 0, "structure": "One N lies 0.55 Å from a 4-fold site of Si, with 3 O at 1.19 to 1.32 Å. One B lies between the sites, with 4 O at 1.43 to 1.62 Å and 1 Si at 2.18 Å. A 3-fold site of O is empty, 2.11 Å from the N and 3.31 Å from the B. Those two atoms are 2.60 Å apart. Of the host's other atoms, these have drawn apart: O–Hf from 2.12 to 2.81 Å.", "energy_eV": {"HSE06": 662.233}, "of_which_Kumagai_Oba_correction_eV": 4.494}, {"method": "HSE06", "charge": 5, "stable_for_fermi_levels_eV": null, "net_spin_μB": 1, "structure": "One N lies 0.34 Å from a 4-fold site of Si, with 2 O at 1.18 to 1.22 Å. One B lies between the sites, with 4 O at 1.43 to 1.53 Å and 1 Si at 2.24 Å. A 3-fold site of O is empty, 1.77 Å from the N and 3.25 Å from the B. Those two atoms are 2.85 Å apart. Its largest moments, in μB, are 0.38 on N, 0.24 on O, 0.18 on O and 0.12 on O.", "energy_eV": {"HSE06": 662.568}, "of_which_Kumagai_Oba_correction_eV": 3.032}, {"method": "HSE06", "charge": 4, "stable_for_fermi_levels_eV": [0.0, 1.11], "net_spin_μB": 0, "structure": "One B lies between the sites, with 3 O at 1.32 to 1.43 Å. One N lies 0.79 Å from a 4-fold site of Si, with 2 O at 1.23 to 1.26 Å and 1 Hf at 2.92 Å. A 3-fold site of O is empty, 3.47 Å from the B and 1.42 Å from the N. Those two atoms are 2.98 Å apart.", "energy_eV": {"HSE06": 662.048}, "of_which_Kumagai_Oba_correction_eV": 1.911, "nearest_atoms": ["B -1.41 1.36 0.77", "N 0.20 -1.02 -0.02", "O -0.15 -1.45 1.08", "O -0.73 -0.48 -0.68", "O -0.36 1.04 1.51", "O -2.73 0.87 0.81", "O -1.28 2.48 -0.12", "O -2.07 3.03 2.18", "Hf 3.48 -0.35 -1.15", "O 2.09 -0.35 -2.95", "Hf 0.00 -0.40 -2.87", "Hf 0.13 3.10 1.99", "O 0.02 -2.42 -2.28", "O 0.11 1.60 -2.22", "Hf -3.45 3.11 0.31", "O 3.22 0.86 0.69", "Si -3.19 -0.44 1.86", "O 3.23 -1.53 0.71", "O 1.19 -3.65 -0.09", "Si 0.05 2.81 -1.17", "Si -0.01 -3.65 -1.20", "O -2.03 -0.50 2.95"], "next_state_found": {"method": "HSE06", "higher_by_eV": {"HSE06": 0.56}, "net_spin_μB": 0, "structure": "One B lies between the sites, with 4 O at 1.40 to 1.63 Å. One N lies between the sites, with 2 O at 1.17 to 1.45 Å. A 4-fold site of Si is empty, 1.76 Å from the B and 1.78 Å from the N. A 3-fold site of O is empty, 2.95 Å from the B and 1.68 Å from the N. The two empty sites are 1.62 Å apart. Those two atoms are 3.52 Å apart."}}, {"method": "HSE06", "charge": 3, "stable_for_fermi_levels_eV": [1.11, 1.71], "net_spin_μB": 1, "structure": "One B lies between the sites, with 4 O at 1.41 to 1.62 Å. One N lies between the sites, with 1 O at 1.15 Å. A 4-fold site of Si is empty, 1.82 Å from the B and 1.01 Å from the N. A 3-fold site of O is empty, 3.00 Å from the B and 1.27 Å from the N. The two empty sites are 1.62 Å apart. Those two atoms are 2.83 Å apart. Its largest moments, in μB, are 0.70 on N and 0.23 on O.", "energy_eV": {"HSE06": 663.154}, "of_which_Kumagai_Oba_correction_eV": 1.035, "nearest_atoms": ["B -1.43 1.15 0.30", "N 0.57 -0.84 0.18", "O 0.10 -1.31 1.11", "O -0.54 1.14 1.39", "O -1.36 0.20 -0.75", "O -1.41 2.67 -0.19", "O -2.99 1.07 0.76", "Hf 3.31 -0.15 -1.19", "O 1.88 -0.17 -2.95", "Hf -0.26 -0.14 -2.78", "O 3.04 -1.35 0.68", "O 1.03 -3.50 -0.11", "O -0.18 -2.15 -2.19", "O 0.01 1.87 -2.31", "O 3.07 1.04 0.65", "Si -0.12 3.05 -1.22", "Si -3.37 -0.20 1.81", "Hf -0.14 3.18 1.87", "Hf -3.48 -0.20 -1.26", "O -2.25 3.25 2.17", "O -3.56 1.91 -1.58", "Hf -3.54 3.22 0.29"], "next_state_found": {"method": "HSE06", "higher_by_eV": {"HSE06": 0.05}, "net_spin_μB": 1, "structure": "One N lies between the sites, with 1 O at 1.15 Å. One B lies between the sites, with 3 O at 1.35 to 1.49 Å. A 4-fold site of Si is empty, 1.10 Å from the N and 1.65 Å from the B. A 3-fold site of O is empty, 1.30 Å from the N and 2.72 Å from the B. The two empty sites are 1.62 Å apart. Those two atoms are 2.73 Å apart. Its largest moments, in μB, are 0.70 on N and 0.23 on O."}}, {"method": "HSE06", "charge": 2, "stable_for_fermi_levels_eV": null, "net_spin_μB": 2, "structure": "One B lies between the sites, with 4 O at 1.40 to 1.64 Å. One N lies between the sites, with 1 O at 1.27 Å. A 4-fold site of Si is empty, 1.83 Å from the B and 1.10 Å from the N. A 3-fold site of O is empty, 3.01 Å from the B and 1.28 Å from the N. The two empty sites are 1.62 Å apart. Those two atoms are 2.93 Å apart. Its largest moments, in μB, are 1.48 on N and 0.35 on O.", "energy_eV": {"HSE06": 665.312}, "of_which_Kumagai_Oba_correction_eV": 0.402}, {"method": "HSE06", "charge": 1, "stable_for_fermi_levels_eV": [1.71, 2.59], "net_spin_μB": 1, "structure": "One B lies 0.54 Å from a 4-fold site of Si, with 2 O at 1.34 Å and 1 N at 1.46 Å. One N lies 0.96 Å from a 4-fold site of Si, with 1 O at 1.33 Å, 1 B at 1.46 Å and 1 Hf at 2.21 Å. A 3-fold site of O is empty, 1.93 Å from the B and 1.03 Å from the N. Those two atoms are 1.46 Å apart. Its largest moments, in μB, are 0.67 on N and 0.26 on O.", "energy_eV": {"HSE06": 666.565}, "of_which_Kumagai_Oba_correction_eV": 0.088, "nearest_atoms": ["B 0.00 -0.39 -1.02", "N 0.00 -0.32 0.44", "O 0.00 -1.60 0.79", "O -1.15 -0.47 -1.70", "O 1.15 -0.47 -1.69", "Hf 0.00 -0.56 2.64", "Hf 0.00 2.93 1.00", "O 0.00 1.58 2.79", "Hf 0.00 -0.52 -3.60", "O -2.07 -0.51 2.12", "O 2.08 -0.50 2.12", "O -1.19 2.69 -0.87", "O 1.18 2.69 -0.87", "O 0.00 1.57 -3.11"], "next_state_found": {"method": "HSE06", "higher_by_eV": {"HSE06": 0.58}, "net_spin_μB": 1, "structure": "One N lies 0.97 Å from a 4-fold site of Si, with 1 O at 1.36 Å and 1 B at 1.47 Å. One B lies 0.51 Å from a 4-fold site of Si, with 2 O at 1.35 Å and 1 N at 1.47 Å. A 3-fold site of O is empty, 1.28 Å from the N and 1.89 Å from the B. Those two atoms are 1.47 Å apart. Its largest moments, in μB, are 0.72 on N and 0.18 on O."}}, {"method": "HSE06", "charge": 0, "stable_for_fermi_levels_eV": null, "net_spin_μB": 2, "structure": "One B lies on a 4-fold site of Si, with 3 O at 1.47 to 1.48 Å and 1 N at 1.56 Å. One N lies 0.37 Å from a 3-fold site of O, with 1 B at 1.56 Å, 6 O at 2.30 to 2.76 Å and 2 Hf at 2.30 to 2.63 Å. Those two atoms are 1.56 Å apart. Its largest moments, in μB, are 1.68 on N.", "energy_eV": {"HSE06": 669.281}, "of_which_Kumagai_Oba_correction_eV": 0}, {"method": "HSE06", "charge": -1, "stable_for_fermi_levels_eV": [2.59, 3.54], "net_spin_μB": 1, "structure": "One B lies on a 4-fold site of Si, with 3 O at 1.50 to 1.51 Å and 1 N at 1.55 Å. One N lies on a 3-fold site of O, with 1 B at 1.55 Å, 2 Hf at 2.18 to 2.25 Å and 4 O at 2.33 to 2.61 Å. Those two atoms are 1.55 Å apart. Its largest moments, in μB, are 0.87 on N.", "energy_eV": {"HSE06": 671.748}, "of_which_Kumagai_Oba_correction_eV": 0.18, "nearest_atoms": ["B 0.00 0.60 -0.49", "N 0.00 -0.60 0.49", "O 1.15 0.60 -1.46", "O -1.15 0.60 -1.46", "O 0.00 1.73 0.51", "Hf 0.00 -2.72 1.02", "Hf 0.00 0.55 2.42", "O -0.01 -1.53 2.93", "Hf 0.00 0.55 -3.31", "O -1.22 -2.79 -0.88", "O 1.22 -2.79 -0.88", "O -2.09 0.54 2.11", "O 2.09 0.54 2.11"]}, {"method": "HSE06", "charge": -2, "stable_for_fermi_levels_eV": [3.54, 7.24], "net_spin_μB": 0, "structure": "One B lies on a 4-fold site of Si, with 1 N at 1.50 Å and 3 O at 1.53 to 1.54 Å. One N lies on a 3-fold site of O, with 1 B at 1.50 Å, 2 Hf at 2.00 to 2.09 Å and 3 O at 2.34 to 2.58 Å. Those two atoms are 1.50 Å apart.", "energy_eV": {"HSE06": 675.283}, "of_which_Kumagai_Oba_correction_eV": 0.619, "nearest_atoms": ["B 0.00 -0.57 -0.49", "N 0.00 0.57 0.49", "O 0.00 -1.77 0.45", "O 1.15 -0.61 -1.50", "O -1.15 -0.61 -1.50", "Hf 0.00 2.52 0.95", "Hf 0.00 -0.53 2.26", "O 0.01 1.49 2.92", "Hf 0.00 -0.59 -3.33", "O 1.23 2.75 -0.94", "O -1.23 2.75 -0.94", "O 2.12 -0.62 2.11", "O -2.12 -0.61 2.11"]}, {"method": "HSE06", "charge": -3, "stable_for_fermi_levels_eV": null, "net_spin_μB": 1, "structure": "One B lies 0.85 Å from a 4-fold site of Si, with 1 N at 1.45 Å and 2 O at 1.45 to 1.47 Å. One N lies on a 3-fold site of O, with 1 B at 1.45 Å, 2 Hf at 1.99 to 2.12 Å and 2 O at 2.35 to 2.57 Å. Those two atoms are 1.45 Å apart. Its largest moments, in μB, are 0.31 on B and 0.18 on Si.", "energy_eV": {"HSE06": 683.631}, "of_which_Kumagai_Oba_correction_eV": 1.306}, {"method": "HSE06", "charge": -4, "stable_for_fermi_levels_eV": null, "net_spin_μB": 0, "structure": "One B lies between the sites, with 2 O at 1.50 to 1.56 Å, 1 N at 1.51 Å and 1 Si at 2.07 Å. One N lies on a 3-fold site of O, with 1 B at 1.51 Å, 2 Hf at 1.95 to 2.11 Å and 1 O at 2.36 Å. A 4-fold site of Si is empty, 1.12 Å from the B and 1.61 Å from the N. Those two atoms are 1.51 Å apart.", "energy_eV": {"HSE06": 690.351}, "of_which_Kumagai_Oba_correction_eV": 2.251}], "search": {"charges_tried": [-4, -3, -2, -1, 0, 1, 2, 3, 4, 5, 6, 7, 8], "r2SCAN_relaxations_in_the_small_cell": 739, "r2SCAN_relaxations_in_the_main_cell": 77, "HSE06_relaxations": 40}, "host_crystal": {"lattice": "relaxed in r²SCAN", "primitive_cell_Å": ["3.2908 3.2908 2.9857", "-3.2908 -3.2908 2.9857", "3.2908 -3.2908 -2.9857"], "atoms_Å": ["Hf 0.0000 -1.6454 0.7464", "Hf 3.2908 -1.6454 2.2393", "Si 3.2908 -1.6454 -0.7464", "Si 0.0000 -1.6454 3.7321", "O 3.2908 -2.8605 -1.8219", "O 0.0000 -0.4302 4.8076", "O 1.2151 -1.6454 2.6566", "O 2.0756 -1.6454 0.3291", "O 0.0000 -3.7210 1.1637", "O 3.2908 0.4302 1.8219", "O -1.2151 -1.6454 2.6566", "O 4.5059 -1.6454 0.3291"], "static_permittivity_in_r2SCAN_xx_yy_zz": [11.6, 11.6, 11.6], "supercells": {"small": {"atoms": 96, "nearest_image_Å": 11.1}, "main": {"atoms": 180, "nearest_image_Å": 13.7, "matrix": [[3, 1, 1], [-1, 0, 2], [-2, -3, -2]], "k_point": [0.23, -0.23, 0.25]}, "large": {"atoms": 360, "nearest_image_Å": 15.9}}}, "notes_on_the_results": {"notes_with_values_in_HSE06_unless_they_name_another_method": ["B_Si–N_O(+4) has rearranged so that the N lies 0.79 Å from a site of Si, so its binding and levels aren't those of a plain pair on nearest sites.", "B_Si–N_O(+1) has rearranged so that the N lies 0.96 Å from a site of Si, so its binding and levels aren't those of a plain pair on nearest sites.", "As the cell gives it, B_Si would also take the charge -3 within 0.3 eV of the conduction band. That isn't counted, as those electrons may be the host's own, and so may those of any level as near to that band.", "B_Si(+2) has a state in which atoms of the host have joined or left their sites to take the further holes, which isn't counted. It would lie under the less positive charges for a Fermi level below 0.96 eV.", "N_O(+5) has a charge correction of 3.1 eV, so its energy is less sure.", "N_O(+5) fits a point charge poorly, so its correction may be off by 0.2 eV, by a rough estimate.", "N_O(+1) has another spin within 0.1 eV, so its spin is undecided.", "As the cell gives it, N_O would also take the charge -3 within 0.3 eV of the conduction band. That isn't counted, as those electrons may be the host's own, and so may those of any level as near to that band.", "N_O(+3) has a state in which atoms of the host have joined or left their sites, which isn't counted, whether the host or a guest holds the further holes. It would lie under the less positive charges for a Fermi level below 1.42 eV.", "N_O(+4) has a state in which atoms of the host have joined or left their sites, which isn't counted, whether the host or a guest holds the further holes. It would lie under the less positive charges for a Fermi level below 1.50 eV.", "N_O(+5) has a state in which atoms of the host have joined or left their sites, which isn't counted, whether the host or a guest holds the further holes. It would lie under the less positive charges for a Fermi level below 1.27 eV. The state that is given lies 1.14 eV above it."]}, "run_times": ["search of many r²SCAN relaxations, four at a time, in the small cell, 15 runs (96 atoms): 1,219 to 3,886 s each on 16 vCPUs (AMD EPYC).", "r²SCAN relaxation, in the main cell, 82 runs: 76 to 691 s each on 8 vCPUs (AMD EPYC, Intel Xeon).", "HSE06 band edges, in the primitive cell (12 atoms): 20 s on 32 vCPUs (AMD EPYC).", "r²SCAN band edges, in the primitive cell, 2 runs (12 atoms): 6 to 15 s each on 32 vCPUs (AMD EPYC).", "HSE06 relaxation, in the main cell, 41 runs: 7 to 35 s each on one H100.", "HSE06 relaxation, in the main cell, which ended unfinished: 22 s on one H100.", "r²SCAN relaxation, in the large cell, 7 runs: 5 to 17 s each on one H100.", "PBE0 relaxation, in the main cell, 7 runs: 7 to 11 s each on one H100.", "PBE0 band edges, in the primitive cell (12 atoms): 15 s on 32 vCPUs (AMD EPYC)."]}